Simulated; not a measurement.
{"formula": "C6H8Cl4N4Pt", "space_group": "C2/c", "property": "refractive index and optical absorption", "method": {"name": "r²SCAN+rVV10 by independent particles, moved to HSE06's gap, without excitons, local fields, phonons or spin–orbit coupling", "program": "dft", "known_error": "In our tests on three crystals of molecules or rare-gas atoms the refractive index was 6 to 9% too high, partly because their relaxed cells are denser than the measured ones."}, "notes": ["If p, d or f levels of Pt form a band edge, spin–orbit coupling mixes them, which can brighten a weak or forbidden transition, though not one that parity forbids, and can shrink the spread between polarisations.", "If this gap lies between the filled and the empty d levels of Pt, excitations within that shell can absorb light far below it.", "The onsets rest on HSE06's gap, which is too narrow in such crystals, and leave out excitons, which lower a real edge and so take back much of that error, or reverse it. In our two tests, that gap lay 0.3 and 0.4 eV above the measured edge of absorption.", "Coordinates of k are in the reciprocal axes of the conventional cell.", "The remaining notes are on the crystal's structure and ground state.", "In a crystal of molecules, the gap in r²SCAN+rVV10 was typically 35 to 45% narrower than by G₀W₀ in our tests."], "values": {"refractive_index_at_long_wavelengths": 1.87, "electronic_permittivity": 3.48, "refractive_index_at_589_nm": 1.92, "refractive_index_at_589_nm_by_polarisation": {"along b": 1.87, "at 37° from c": 1.88, "at 33° from a": 2.01}, "birefringence_at_long_wavelengths": 0.115, "birefringence_at_589_nm": 0.139, "abbe_number": 20, "onset_of_direct_absorption_at_1_per_μm_eV": 3.47, "onset_above_band_gap_eV": 0.23, "onset_of_direct_absorption_at_10_per_μm_eV": 3.9, "direct_absorption_at_589_nm_per_μm": 0, "efficiency_of_an_ideal_solar_cell_0.5_μm_thick_by_direct_absorption_percent": 1.5}, "structure": {"cell": {"a": 7.646, "b": 11.761, "c": 12.958, "beta": 94.26}, "sites": [["Pt", "4e", 0, 0.1315, 0.25], ["C", "8f", 0.0027, 0.2589, 0.4551], ["C", "8f", 0.0805, 0.3509, 0.5032], ["C", "8f", 0.1678, 0.3403, 0.3447], ["N", "8f", 0.0596, 0.2535, 0.3568], ["N", "8f", 0.1814, 0.4, 0.4324], ["H", "8f", 0.0757, 0.3835, 0.5806], ["H", "8f", 0.0861, 0.1972, 0.0169], ["H", "8f", 0.2364, 0.3593, 0.2771], ["H", "8f", 0.2367, 0.0328, 0.5552], ["Cl", "8f", 0.0726, 0.0109, 0.871], ["Cl", "8f", 0.2108, 0.6338, 0.2945]], "relaxed_in": "r²SCAN+rVV10", "starting_structure": "a measured one from the Crystallography Open Database"}, "ground_state": {"method": "r²SCAN+rVV10", "program": "dft", "energy_above_hull_meV_per_atom": 187, "magnetic_order": "none"}, "notes_on_the_results": {"notes": ["Every transition is moved up by 0.87 eV, which makes the least direct gap 3.25 eV, as in HSE06. That is also its band gap.", "The transition across r²SCAN+rVV10's least direct gap, at the zone-boundary point k = (0, 1, 0), is weak: its Kane energy 2|p|²/m is 0.02 eV, as a mean over polarisations. That is summed over the 2 transitions within about 0.03 eV of the lowest. The first transition at that point whose mean Kane energy is 1 eV or more lies 2.04 eV higher.", "Some polarisation reaches 1 per μm at 3.37 eV, and at 3.77 eV all of them do, a spread of 0.40 eV. The first polarisation lies at 24° from a and the last along c, 60° apart.", "Up to 10 eV, the mean ε₂, smoothed by 0.1 eV, has 6 peaks, of which the lowest in energy and the most prominent are 1.4 at 4.0 eV, 2.0 at 5.2 eV, 7.5 at 6.9 eV and 2.0 at 7.9 eV."]}, "run_times": {"this_property": ["HSE06 single point with band energies (46 atoms, 18 k-points, bands at 5 k-points): 25 s on 32 vCPUs (AMD EPYC).", "r²SCAN+rVV10 single point with independent-particle optics (46 atoms, 32 k-points, 16-point k-mesh for the optics, 237 bands, k·p interpolation between the k-points): 26 s on 16 vCPUs (AMD EPYC).", "r²SCAN+rVV10 single point with independent-particle optics (46 atoms, 32 k-points, 1 k-point for the optics, 73 empty bands): 23 s on 16 vCPUs (AMD EPYC).", "Together these used 26 vCPU-minutes."]}}